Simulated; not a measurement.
{"formula": "CoNbSe4", "space_group": "Pmn2_1", "property": "relaxed structure and formation energy", "method": {"name": "r²SCAN+rVV10", "program": "dft", "known_error": "On layered crystals in our tests, it missed measured formation enthalpies by 0.08 eV per atom and volumes by 1.9% on average. Its competing phases and elements may have used any of our builds. Put on one zero, their energies agreed within 0.13 meV per atom in nine of ten, but about one magnetic run in fifty ended in another state."}, "notes": ["A learned potential took the relaxation's first steps, and DFT finished it. No distortion of lower symmetry was looked for, except any that an order of spins or orbitals brings, so the crystal may be unstable against one.", "The hull is built from a list of measured and predicted phases of these elements, in the same method. Most of those were relaxed by a learned potential and then loosely by DFT, which in a few left the potential's cell as it was.", "In our tests the cohesive energies of 22 transition metals missed by 0.4 eV per atom on average, and a compound carries its elements' errors in proportion.", "A label such as Co1 counts that element's sites, in the structure's order.", "The formation energy is relative to ferromagnetic fcc Co (lower in r²SCAN+rVV10 than its usual form), bcc Nb and trigonal Se.", "Our list of phases has no other structure of this formula, so none was compared."], "caution": "Some of these results are doubtful; see the notes after them.", "values": {"formation_energy_eV_per_atom": -0.676, "energy_above_hull_meV_per_atom": 10, "cohesive_energy_eV_per_atom": 4.44, "band_gap_eV": 0.0, "states_at_fermi_level_per_eV_per_atom": 0.19, "unenhanced_sommerfeld_coefficient_mJ_per_K2_per_mol_of_atoms": 0.44, "density_g_per_cm3": 6.25, "volume_Å3_per_atom": 20.71, "magnetic_order": "none", "dimensions_of_bonding": 2, "is_polar": true, "nearest_neighbours_Å": {"Co–Se": 2.37, "Nb–Se": 2.44}, "neighbours": {"Co1 and Co2": "6 Se at 2.37 to 2.43 Å and 2 Nb at 3.00 Å [CoSe₆ octahedron, angles 82 to 107°]", "Nb1 and Nb2": "6 Se at 2.44 to 2.75 Å and 2 Co at 3.00 Å [NbSe₆ octahedron, uneven bonds, angles 83 to 102°]", "Se1 and Se7": "3 Co at 2.37 Å", "Se2 and Se4": "1 Co at 2.40 Å and 2 Nb at 2.56 Å", "Se3 and Se5": "3 Nb at 2.60 to 2.75 Å", "Se6 and Se8": "2 Co at 2.43 Å and 1 Nb at 2.44 to 2.45 Å"}, "shortest_distances_of_other_pairs_Å": {"Co–Co": 3.46, "Nb–Nb": 3.46}, "lowest_mixture_of_other_formulas": [{"formula": "CoSe2", "space_group": "Pnnm", "share_of_atoms": 0.5, "formation_energy_eV_per_atom": -0.363, "structure_is_from": "the Materials Project"}, {"formula": "NbSe2", "space_group": "P6_3/mmc", "share_of_atoms": 0.5, "formation_energy_eV_per_atom": -1.009, "structure_is_from": "the Materials Project"}], "energy_above_that_mixture_meV_per_atom": 10}, "structure": {"cell": {"a": 3.457, "b": 11.63, "c": 12.359}, "sites": [["Co", "2a", 0, 0.0366, 0], ["Co", "2a", 0, 0.2332, 0.4938], ["Nb", "2a", 0, 0.5561, 0.9964], ["Nb", "2a", 0, 0.7523, 0.4983], ["Se", "2a", 0, 0.0548, 0.4009], ["Se", "2a", 0, 0.1793, 0.8597], ["Se", "2a", 0, 0.3583, 0.1178], ["Se", "2a", 0, 0.3755, 0.6345], ["Se", "2a", 0, 0.5543, 0.378], ["Se", "2a", 0, 0.7135, 0.8654], ["Se", "2a", 0, 0.8584, 0.0926], ["Se", "2a", 0, 0.9106, 0.6289]], "relaxed_in": "r²SCAN+rVV10", "before_relaxation": {"source": "a guess, made by putting other elements into another crystal's structure, and relaxing or resizing it with learned potentials", "space_group": "Pmn2_1", "cell": {"a": 3.463, "b": 11.751, "c": 13.658}, "sites": [["Co", "2a", 0, 0.0304, 0], ["Co", "2a", 0, 0.2359, 0.492], ["Nb", "2a", 0, 0.5522, 0.9897], ["Nb", "2a", 0, 0.757, 0.5038], ["Se", "2a", 0, 0.0579, 0.4087], ["Se", "2a", 0, 0.1785, 0.8766], ["Se", "2a", 0, 0.3555, 0.1083], ["Se", "2a", 0, 0.383, 0.6166], ["Se", "2a", 0, 0.5608, 0.3857], ["Se", "2a", 0, 0.7122, 0.8746], ["Se", "2a", 0, 0.8524, 0.083], ["Se", "2a", 0, 0.9184, 0.6175]]}}, "notes_on_the_results": {"notes": ["The states at the Fermi level are averaged over about 0.1 eV. Its bands overlap so little that this average may be what gives it most of them, so they and the Sommerfeld coefficient are only rough.", "Through its 6 Se, each Co shares edges with 4 Co and 2 Nb. Through its 6 Se, each Nb shares edges with 2 Co and 4 Nb.", "The strongest bonds, judged by their lengths, form layers, and the shortest contact between those is Se–Se at 3.57 Å.", "No lower state came from starting with parallel or opposed spins.", "It has no gap, as the valence and conduction bands overlap, by at least 0.11 eV.", "Its bands, in r²SCAN+rVV10, touch or overlap only slightly, and that functional can close a real gap."]}, "run_times": {"relaxation_and_ground_state": ["The learned potential PET-OMat, first guess at the structure, which DFT may not use (24 atoms): 10 s on 4 vCPUs (AMD EPYC).", "r²SCAN+rVV10 single point, 17 runs: from 14 s (24 atoms, 90 k-points, light settings) to 2.1 min (48 atoms, 45 k-points, spin-polarised, light settings) on 16 vCPUs (AMD EPYC), summing to 14 min.", "r²SCAN+rVV10 relaxation, 3 runs (24 atoms): from 73 s (180 k-points, 5 steps) to 94 s (84 k-points, 11 steps) on 16 vCPUs (AMD EPYC), summing to 4.0 min.", "r²SCAN+rVV10 single point with band energies, 3 runs (24 atoms, 108 k-points): from 34 s (bands at 19 k-points) to 51 s (bands at 107 k-points) on 16 vCPUs (AMD EPYC), summing to 2.0 min.", "Together these used 5.3 vCPU-hours."]}}